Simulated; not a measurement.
{"series": "Crystals in P-62m with 1+2 Ge, 3 Sc and 3 X in the primitive cell: Hall coefficients", "what_changes": "the element X, and at times its site or the structure's type", "about": "These values are gathered from the members' own records, and the series may have further members that aren't given here. A pair of members is compared in the methods that have both. The methods disagree on it if two put it in opposite orders, each by more than any stated margin, and it's otherwise too close to tell if one is within that margin. Signs are counted likewise. A percentage is null where the mean size is within the margin. Agreement between methods doesn't show that they're right.", "quantities": [{"quantity": "the mean weak-field Hall coefficient at 295 K, for equal mean free paths, in 1e-10 m³/C", "methods_and_checks": ["Plane-wave PAW DFT, on perfect crystals at zero pressure, some of which may really be disordered, or stable only at another pressure or temperature. The main method is r²SCAN. Every method takes the main one's 0 K lattice. The transport is semiclassical, and the scattering isn't calculated: all states are assumed to have equal paths. The mean is a third of the Hall tensor's trace, and is negative for electrons. Our Hall coefficients missed their lab check, which was fixed beforehand for equal paths. In 15 nonmagnetic compounds at room temperature, two of them silicides and none an aluminide, the main method's differed from the measured ones by a median 59%, with one sign wrong, and 5 of 14 elements' signs were wrong too. For equal times the compounds' differed by 57%, with no sign wrong. With the phonons' own scattering they differed by 39%, with no sign wrong, in the 14 that gave a value. Most of the measurements are of films or were read off figures, and three doubtful ones were left out. Other studies of three of our worst misses, which we looked for only afterwards, differ from those used by up to tenfold and lie nearer to ours, so these figures may overstate our errors up to twofold."], "members": [{"member": "ScCuGe (P-62m)", "note": "The mean Hall coefficient's sign depends on the scattering: r²SCAN's for equal paths is the opposite of that for equal times, and so may be wrong. In r²SCAN its bands' parts of the mean Hall coefficient for equal paths nearly cancel, so unequal scattering could change even its sign. In r²SCAN its ρλ differs 2.5-fold between directions, so a polycrystal's Hall coefficient can lie far from this mean.", "r²SCAN": -1.14, "PBEsol": 1.18, "LAK": -0.862, "HSE06": -2.57, "r²SCAN with spin–orbit coupling": -1.25}, {"member": "ScRuGe (P-62m)", "note": "In HSE06 the program warned of a possible lower state, with a gap or unpaired spins, though true metals can get that warning too. None was searched for. The mean Hall coefficient's sign depends on the scattering: r²SCAN's for equal paths is the opposite of that for equal times, and so may be wrong. In r²SCAN its bands' parts of the mean Hall coefficient for equal paths nearly cancel, so unequal scattering could change even its sign. In r²SCAN its ρλ differs 54-fold between directions, so a polycrystal's Hall coefficient can lie far from this mean. In r²SCAN, PBEsol, LAK, HSE06 and r²SCAN with spin–orbit coupling it conducts so poorly in some direction that the Hall components with the current or the Hall voltage along it, and so their mean, may be numerically unsure.", "r²SCAN": -3.02, "PBEsol": 11.7, "LAK": -17.9, "HSE06": -33.9, "r²SCAN with spin–orbit coupling": -5.54}, {"member": "ScRhGe (P-62m)", "note": "In HSE06 the program warned of a possible lower state, with a gap or unpaired spins, though true metals can get that warning too. None was searched for. The mean Hall coefficient's sign depends on the scattering: r²SCAN's for equal paths is the opposite of that for equal times, and so may be wrong. In r²SCAN its ρλ differs 13-fold between directions, so a polycrystal's Hall coefficient can lie far from this mean.", "r²SCAN": -11.7, "PBEsol": -11.3, "LAK": -6.52, "HSE06": 13.7, "r²SCAN with spin–orbit coupling": -11.1}, {"member": "ScPdGe (P-62m)", "note": "In HSE06 the program warned of a possible lower state, with a gap or unpaired spins, though true metals can get that warning too. None was searched for. In r²SCAN its bands' parts of the mean Hall coefficient for equal paths nearly cancel, so unequal scattering could change even its sign. In r²SCAN with spin–orbit coupling the Hall tensor's terms change sharply with energy, which our row of energies may not resolve, so at 295 K it may be 10% off or more.", "r²SCAN": 0.516, "PBEsol": 0.561, "LAK": 0.398, "HSE06": 0.562, "r²SCAN with spin–orbit coupling": 0.511}, {"member": "ScAgGe (P-62m)", "note": "The mean Hall coefficient's sign depends on the scattering: r²SCAN's for equal paths is the opposite of that for equal times, and so may be wrong. In r²SCAN its bands' parts of the mean Hall coefficient for equal paths nearly cancel, so unequal scattering could change even its sign. In r²SCAN its ρλ differs 3.3-fold between directions, so a polycrystal's Hall coefficient can lie far from this mean.", "r²SCAN": -8.15, "PBEsol": 2.55, "LAK": -7.38, "HSE06": -15.5, "r²SCAN with spin–orbit coupling": -9.09}, {"member": "ScOsGe (P-62m)", "note": "In HSE06 the program warned of a possible lower state, with a gap or unpaired spins, though true metals can get that warning too. None was searched for. For a field along at least one axis, the Hall coefficient's sign depends on the scattering. In r²SCAN its ρλ differs 27-fold between directions, so a polycrystal's Hall coefficient can lie far from this mean. In r²SCAN, PBEsol, LAK, HSE06 and r²SCAN with spin–orbit coupling it conducts so poorly in some direction that the Hall components with the current or the Hall voltage along it, and so their mean, may be numerically unsure.", "r²SCAN": 5.74, "PBEsol": 4.1, "LAK": 11.3, "HSE06": 22.0, "r²SCAN with spin–orbit coupling": 2.2}], "agreement": {"margin": 0.05, "all methods": {"on_each_member's_sign": {"agree": 2, "disagree": 4}, "on_each_pair's_order": {"agree": 4, "disagree": 11}}, "PBEsol against r²SCAN": {"on_each_member's_sign": {"agree": 3, "disagree": 3}, "on_each_pair's_order": {"agree": 9, "disagree": 6}, "mean_difference": 4.42, "mean_absolute_difference_as_percent_of_the_mean_size": 98.5, "mean_absolute_difference_in_changes_between_members_as_percent_of_their_mean_size": 100.5}, "LAK against r²SCAN": {"on_each_member's_sign": {"agree": 6, "disagree": 0}, "on_each_pair's_order": {"agree": 12, "disagree": 3}, "mean_difference": -0.535, "mean_absolute_difference_as_percent_of_the_mean_size": 88.5, "mean_absolute_difference_in_changes_between_members_as_percent_of_their_mean_size": 103.0}, "HSE06 against r²SCAN": {"on_each_member's_sign": {"agree": 5, "disagree": 1}, "on_each_pair's_order": {"agree": 10, "disagree": 5}, "mean_difference": 0.341, "mean_absolute_difference_as_percent_of_the_mean_size": 268.8, "mean_absolute_difference_in_changes_between_members_as_percent_of_their_mean_size": 307.4}, "r²SCAN with spin–orbit coupling against r²SCAN": {"on_each_member's_sign": {"agree": 6, "disagree": 0}, "on_each_pair's_order": {"agree": 15, "disagree": 0}, "mean_difference": -1.09, "mean_absolute_difference_as_percent_of_the_mean_size": 25.5, "mean_absolute_difference_in_changes_between_members_as_percent_of_their_mean_size": 25.3}}}, {"quantity": "the mean weak-field Hall coefficient at 295 K, for equal relaxation times, in 1e-10 m³/C", "methods_and_checks": ["Plane-wave PAW DFT, on perfect crystals at zero pressure, some of which may really be disordered, or stable only at another pressure or temperature. The main method is r²SCAN. Every method takes the main one's 0 K lattice. The transport is semiclassical, and the scattering isn't calculated: all states are assumed to have equal times. The mean is a third of the Hall tensor's trace, and is negative for electrons. Our Hall coefficients missed their lab check, which was fixed beforehand for equal paths. In 15 nonmagnetic compounds at room temperature, two of them silicides and none an aluminide, the main method's differed from the measured ones by a median 59%, with one sign wrong, and 5 of 14 elements' signs were wrong too. For equal times the compounds' differed by 57%, with no sign wrong. With the phonons' own scattering they differed by 39%, with no sign wrong, in the 14 that gave a value. Most of the measurements are of films or were read off figures, and three doubtful ones were left out. Other studies of three of our worst misses, which we looked for only afterwards, differ from those used by up to tenfold and lie nearer to ours, so these figures may overstate our errors up to twofold."], "members": [{"member": "ScCuGe (P-62m)", "note": "The mean Hall coefficient's sign depends on the scattering: r²SCAN's for equal paths is the opposite of that for equal times, and so may be wrong. In r²SCAN its bands' parts of the mean Hall coefficient for equal paths nearly cancel, so unequal scattering could change even its sign. In r²SCAN its ρλ differs 2.5-fold between directions, so a polycrystal's Hall coefficient can lie far from this mean.", "r²SCAN": 8.36, "PBEsol": 6.86, "LAK": 8.0, "HSE06": 10.9, "r²SCAN with spin–orbit coupling": 8.12}, {"member": "ScRuGe (P-62m)", "note": "In HSE06 the program warned of a possible lower state, with a gap or unpaired spins, though true metals can get that warning too. None was searched for. The mean Hall coefficient's sign depends on the scattering: r²SCAN's for equal paths is the opposite of that for equal times, and so may be wrong. In r²SCAN its bands' parts of the mean Hall coefficient for equal paths nearly cancel, so unequal scattering could change even its sign. In r²SCAN its ρλ differs 54-fold between directions, so a polycrystal's Hall coefficient can lie far from this mean. In r²SCAN, PBEsol, LAK, HSE06 and r²SCAN with spin–orbit coupling it conducts so poorly in some direction that the Hall components with the current or the Hall voltage along it, and so their mean, may be numerically unsure.", "r²SCAN": 14.1, "PBEsol": 19.8, "LAK": 20.2, "HSE06": 24.9, "r²SCAN with spin–orbit coupling": 15.7}, {"member": "ScRhGe (P-62m)", "note": "In HSE06 the program warned of a possible lower state, with a gap or unpaired spins, though true metals can get that warning too. None was searched for. The mean Hall coefficient's sign depends on the scattering: r²SCAN's for equal paths is the opposite of that for equal times, and so may be wrong. In r²SCAN its ρλ differs 13-fold between directions, so a polycrystal's Hall coefficient can lie far from this mean.", "r²SCAN": 2.95, "PBEsol": -1.73, "LAK": 5.65, "HSE06": 10.5, "r²SCAN with spin–orbit coupling": 3.24}, {"member": "ScPdGe (P-62m)", "note": "In HSE06 the program warned of a possible lower state, with a gap or unpaired spins, though true metals can get that warning too. None was searched for. In r²SCAN its bands' parts of the mean Hall coefficient for equal paths nearly cancel, so unequal scattering could change even its sign. In r²SCAN with spin–orbit coupling the Hall tensor's terms change sharply with energy, which our row of energies may not resolve, so at 295 K it may be 10% off or more.", "r²SCAN": 1.1, "PBEsol": 1.33, "LAK": 1.16, "HSE06": 1.37, "r²SCAN with spin–orbit coupling": 1.34}, {"member": "ScAgGe (P-62m)", "note": "The mean Hall coefficient's sign depends on the scattering: r²SCAN's for equal paths is the opposite of that for equal times, and so may be wrong. In r²SCAN its bands' parts of the mean Hall coefficient for equal paths nearly cancel, so unequal scattering could change even its sign. In r²SCAN its ρλ differs 3.3-fold between directions, so a polycrystal's Hall coefficient can lie far from this mean.", "r²SCAN": 27.2, "PBEsol": 15.4, "LAK": 14.4, "HSE06": 37.0, "r²SCAN with spin–orbit coupling": 27.7}, {"member": "ScOsGe (P-62m)", "note": "In HSE06 the program warned of a possible lower state, with a gap or unpaired spins, though true metals can get that warning too. None was searched for. For a field along at least one axis, the Hall coefficient's sign depends on the scattering. In r²SCAN its ρλ differs 27-fold between directions, so a polycrystal's Hall coefficient can lie far from this mean. In r²SCAN, PBEsol, LAK, HSE06 and r²SCAN with spin–orbit coupling it conducts so poorly in some direction that the Hall components with the current or the Hall voltage along it, and so their mean, may be numerically unsure.", "r²SCAN": 26.7, "PBEsol": 21.3, "LAK": 24.3, "HSE06": 31.5, "r²SCAN with spin–orbit coupling": 26.3}], "agreement": {"margin": 0.05, "all methods": {"on_each_member's_sign": {"agree": 5, "disagree": 1}, "on_each_pair's_order": {"agree": 12, "disagree": 3}}, "PBEsol against r²SCAN": {"on_each_member's_sign": {"agree": 5, "disagree": 1}, "on_each_pair's_order": {"agree": 12, "disagree": 3}, "mean_difference": -2.91, "mean_absolute_difference_as_percent_of_the_mean_size": 36.5, "mean_absolute_difference_in_changes_between_members_as_percent_of_their_mean_size": 51.8}, "LAK against r²SCAN": {"on_each_member's_sign": {"agree": 6, "disagree": 0}, "on_each_pair's_order": {"agree": 13, "disagree": 2}, "mean_difference": -1.12, "mean_absolute_difference_as_percent_of_the_mean_size": 30.4, "mean_absolute_difference_in_changes_between_members_as_percent_of_their_mean_size": 53.1}, "HSE06 against r²SCAN": {"on_each_member's_sign": {"agree": 6, "disagree": 0}, "on_each_pair's_order": {"agree": 15, "disagree": 0}, "mean_difference": 5.96, "mean_absolute_difference_as_percent_of_the_mean_size": 44.5, "mean_absolute_difference_in_changes_between_members_as_percent_of_their_mean_size": 37.2}, "r²SCAN with spin–orbit coupling against r²SCAN": {"on_each_member's_sign": {"agree": 6, "disagree": 0}, "on_each_pair's_order": {"agree": 15, "disagree": 0}, "mean_difference": 0.332, "mean_absolute_difference_as_percent_of_the_mean_size": 4.1, "mean_absolute_difference_in_changes_between_members_as_percent_of_their_mean_size": 5.9}}}, {"quantity": "the transverse magnetoresistance at 295 K, in 10 T and for a path of 10 nm, in %", "methods_and_checks": ["Plane-wave PAW DFT, on perfect crystals at zero pressure, some of which may really be disordered, or stable only at another pressure or temperature. The main method is r²SCAN. Every method takes the main one's 0 K lattice. The transport is semiclassical, and the scattering isn't calculated: all states are assumed to have equal paths. It's a mean over three axes at right angles, and has no lab check."], "members": [{"member": "ScCuGe (P-62m)", "r²SCAN": 1.1, "PBEsol": 1.2, "LAK": 1.1, "HSE06": 1.1, "r²SCAN with spin–orbit coupling": 1.1}, {"member": "ScRuGe (P-62m)", "note": "In HSE06 the program warned of a possible lower state, with a gap or unpaired spins, though true metals can get that warning too. None was searched for.", "r²SCAN": 0.82, "PBEsol": 0.84, "LAK": 0.91, "HSE06": 1.1, "r²SCAN with spin–orbit coupling": 0.89}, {"member": "ScRhGe (P-62m)", "note": "In HSE06 the program warned of a possible lower state, with a gap or unpaired spins, though true metals can get that warning too. None was searched for.", "r²SCAN": 2.1, "PBEsol": 2.9, "LAK": 1.9, "HSE06": 1.1, "r²SCAN with spin–orbit coupling": 2.0}, {"member": "ScPdGe (P-62m)", "note": "In HSE06 the program warned of a possible lower state, with a gap or unpaired spins, though true metals can get that warning too. None was searched for.", "r²SCAN": 1.9, "PBEsol": 1.9, "LAK": 1.9, "HSE06": 1.9, "r²SCAN with spin–orbit coupling": 1.8}, {"member": "ScAgGe (P-62m)", "r²SCAN": 2.9, "PBEsol": 3.1, "LAK": 3.0, "HSE06": 3.2, "r²SCAN with spin–orbit coupling": 2.9}, {"member": "ScOsGe (P-62m)", "note": "In HSE06 the program warned of a possible lower state, with a gap or unpaired spins, though true metals can get that warning too. None was searched for.", "r²SCAN": 0.96, "PBEsol": 0.96, "LAK": 0.8, "HSE06": 0.58, "r²SCAN with spin–orbit coupling": 1.0}], "agreement": {"margin": 0.01, "all methods": {"on_each_member's_sign": {"agree": 6, "disagree": 0}, "on_each_pair's_order": {"agree": 10, "disagree": 2, "too_close_to_tell": 3}}, "PBEsol against r²SCAN": {"on_each_member's_sign": {"agree": 6, "disagree": 0}, "on_each_pair's_order": {"agree": 15, "disagree": 0}, "mean_difference": 0.187, "mean_absolute_difference_as_percent_of_the_mean_size": 11.5, "mean_absolute_difference_in_changes_between_members_as_percent_of_their_mean_size": 32.0}, "LAK against r²SCAN": {"on_each_member's_sign": {"agree": 6, "disagree": 0}, "on_each_pair's_order": {"agree": 13, "disagree": 1, "too_close_to_tell": 1}, "mean_difference": -0.0283, "mean_absolute_difference_as_percent_of_the_mean_size": 5.6, "mean_absolute_difference_in_changes_between_members_as_percent_of_their_mean_size": 15.4}, "HSE06 against r²SCAN": {"on_each_member's_sign": {"agree": 6, "disagree": 0}, "on_each_pair's_order": {"agree": 10, "disagree": 2, "too_close_to_tell": 3}, "mean_difference": -0.133, "mean_absolute_difference_as_percent_of_the_mean_size": 20.0, "mean_absolute_difference_in_changes_between_members_as_percent_of_their_mean_size": 58.0}, "r²SCAN with spin–orbit coupling against r²SCAN": {"on_each_member's_sign": {"agree": 6, "disagree": 0}, "on_each_pair's_order": {"agree": 15, "disagree": 0}, "mean_difference": -0.015, "mean_absolute_difference_as_percent_of_the_mean_size": 3.2, "mean_absolute_difference_in_changes_between_members_as_percent_of_their_mean_size": 8.7}}}]}